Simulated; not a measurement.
{"material": "P2₁/c ZrO₂(110) on Fm-3m Au(100)", "what": "A dielectric film's permittivity, and the inverse capacitance of its ideal interface, calculated in r²SCAN+rVV10", "check_against_measurements": "The interface capacitance from this method failed its check against measurements, so it is only an ideal, abrupt interface's and shouldn't be taken for a real device's. On six measured capacitors it did worse than guessing, being about 60 m²/F too low for two of amorphous Al₂O₃, for which sapphire stood in, and from 7 too low to 9 too high for the others. The permittivities were far better than guessing, but also missed the bars that were set beforehand: the static one through a few crystals with soft modes, and the electronic one narrowly.", "cell": {"method": "Both lattices are from r²SCAN+rVV10 in VASP, and the electrode is strained to fit the film. This is the pair's smallest fit, whose faces needn't be those that would grow. The learned potential PET-MAD, with D3's dispersion, relaxed 32 placings and chose the endings and how the two lie. r²SCAN+rVV10 in our DFT code then relaxed the stack to 0.01 eV/Å, within any symmetry that it nearly had, and with the electrode's last 3 Å held where that potential left it. The DFT runs have no spin. It wasn't searched for unstable modes, and nothing tests whether the two would react.", "film": {"bulk_lattice_lengths_A": [5.141, 5.22, 5.318], "atoms": 144, "thickness_between_outer_atoms_A": 20.3, "plane_at_the_interface_before_relaxing": "4 Zr and 6 O"}, "electrode": {"bulk_lattice_lengths_A": [4.112, 4.112, 4.112], "atoms": 45, "thickness_between_outer_atoms_A": 8.1, "plane_at_the_interface_before_relaxing": "9 Au", "strain_in_the_plane": "+3.9% and −2.0%"}, "shortest_distance_across": "2.33 Å, from the electrode's Au to the film's O"}, "definitions": "The permittivity is along the film's normal. For a film of thickness t, 1/C per area is t/(ε ε₀) plus this one interface's inverse capacitance, and a capacitor's other interface adds its own. t counts from where the film would begin if all its atoms had the density of its middle, and each Å by which that plane is moved into the film adds 11.29/ε m²/F. A negative value only means that the film acts thinner than t. The added oxide thickness is the same quantity in Å of SiO₂. The electrode's imperfect screening is included. A small part of that, the Fermi level's rise within its bands, was worked out from its levels outside the program. Here t counts from 1.42 Å above the electrode's highest atom. Our DFT code's own output counts t from the input's dielectric_boundary, midway between the two sides, and lacks that small part, so it prints another value.", "with_relaxed_ions": {"method": "r²SCAN+rVV10, on 3×3 k-points with 0.15 eV of Gaussian smearing. A charged sheet over the film draws in 3×10¹² electrons per cm², and the values come from a straight line through the potential's change in the film. The ions relax in its field, at 0 K, with the film free along its normal and in shear but clamped in its plane. Constant forces cancel those that the first relaxation left.", "program": "Our DFT code (PAW, 500 eV)", "known_error": "The permittivity was a median of 4% from measurements at room temperature, on 39 crystals, but four of the five measured above 30 came out 18 to 110% too high. The inverse capacitance failed its check, and in trials on about 40 stacks a thicker film, a tighter relaxation or an electrode's finer k-mesh moved it by up to 0.8 m²/F, but for one that then fell into another structure.", "warnings": ["Some of these results are doubtful; see the notes after them."], "errors_from_the_lines_bend_and_any_leak_alone": {"permittivity": 0.4, "inverse_capacitance_m2_per_F": 0.1}, "static_permittivity": 20.9, "inverse_interface_capacitance_m2_per_F": 1.2, "added_oxide_thickness_A": 0.4, "notes_on_the_results": {"warnings": ["The gate stack's results may be inaccurate because the permittivity varies by 1.8% near the middle of the film. Use a thicker film of one material."]}}, "with_frozen_ions": {"method": "r²SCAN+rVV10, on 3×3 k-points with 0.15 eV of Gaussian smearing. A charged sheet over the film draws in 3×10¹² electrons per cm², and the values come from a straight line through the potential's change in the film. The ions are frozen.", "program": "Our DFT code (PAW, 500 eV)", "known_error": "The permittivity was 5% too high on average, against 36 measured crystals. This inverse capacitance wasn't compared with measurements. A k-mesh twice as fine moved it by up to 0.3 m²/F on ten electrodes. VASP repeated it within 0.5 on five of the six stacks that had a value in both codes.", "errors_from_the_lines_bend_and_any_leak_alone": {"permittivity": 0.009, "inverse_capacitance_m2_per_F": 0.05}, "electronic_permittivity": 4.99, "inverse_interface_capacitance_m2_per_F": 1.3, "added_oxide_thickness_A": 0.5}, "bulk_crystal": {"method": "The dielectric response of the film's bulk crystal in r²SCAN+rVV10, along the film's normal, at 0 K and in a fixed cell", "program": "our DFT code", "known_error": "Against measurements, the electronic value was 5% too high on average (41 crystals). The static one was a median of 5% off (43), but up to 60% too high where a mode is soft, and over three times too high in rutile.", "pressure_at_this_lattice_GPa": -0.6, "static_permittivity": 21.6, "electronic_permittivity": 5.01}, "structure": {"about": "As relaxed above. The first 144 atoms are the film's.", "cell_in_the_plane_A": [[4.488, 7.28], [-6.149, 7.28]], "symbols": "O O O Zr Zr O O Zr Zr O O O O O O Zr Zr O O Zr Zr O O O O O O Zr Zr O O Zr Zr O O O O O O Zr Zr O O Zr Zr O O O O O O Zr Zr O O Zr Zr O O O O O O Zr Zr O O Zr Zr O O O O O O Zr Zr O O Zr Zr O O O O O O Zr Zr O O Zr Zr O O O O O O Zr Zr O O Zr Zr O O O O O O Zr Zr O O Zr Zr O O O O O O Zr Zr O O Zr Zr O O O O O O Zr Zr O O Zr Zr O O O Au Au Au Au Au Au Au Au Au Au Au Au Au Au Au Au Au Au Au Au Au Au Au Au Au Au Au Au Au Au Au Au Au Au Au Au Au Au Au Au Au Au Au Au Au", "positions_A": "-3.54 7.67 36.55; 0.09 0.47 36.50; -3.26 10.68 36.41; 0.44 6.06 36.19; -4.79 9.41 36.06; 0.28 3.97 36.24; -2.03 13.04 35.02; -2.21 7.57 34.94; -2.21 10.99 34.78; 1.48 6.16 34.55; -0.10 2.03 34.47; -3.61 9.21 34.36; -3.40 11.42 33.01; 0.10 4.22 32.93; 3.09 7.15 32.84; 1.30 2.45 32.69; 1.38 5.88 32.50; -4.89 7.69 32.30; -1.27 9.46 31.49; -2.16 11.27 31.24; -1.30 7.44 31.05; -3.93 10.06 30.92; -0.06 5.68 30.80; 2.60 5.71 30.76; -2.57 7.89 29.37; -5.23 7.96 29.31; -2.17 10.83 29.21; 1.32 6.18 29.08; -3.94 9.63 28.90; 1.33 4.18 28.60; -0.45 5.91 27.89; -1.34 7.74 27.59; -0.45 3.91 27.40; 2.20 6.55 27.28; 0.78 2.13 27.18; -2.71 9.47 27.12; -2.57 11.65 25.73; 0.93 4.43 25.68; -1.32 7.29 25.58; -3.99 9.93 25.46; 2.21 6.10 25.26; -3.98 7.93 24.96; 0.37 2.38 24.27; -0.50 4.21 23.96; -5.76 7.66 23.77; -3.11 10.29 23.64; 0.79 5.88 23.54; 3.45 5.94 23.48; -1.73 8.12 22.10; -4.39 8.17 22.05; -0.49 3.76 21.95; 2.17 6.40 21.81; -3.10 9.84 21.62; 2.17 4.39 21.34; 0.40 6.14 20.60; -5.82 7.96 20.34; 0.41 4.11 20.15; 3.06 6.74 20.01; -4.53 9.61 19.91; -1.87 9.70 19.84; -1.69 11.89 18.48; 1.79 4.56 18.43; -5.85 7.60 18.31; -3.12 10.14 18.11; 3.07 6.29 17.95; -3.19 8.12 17.70; 1.27 2.60 16.82; 0.33 4.43 16.77; -4.90 7.78 16.58; -2.14 10.51 16.38; 1.61 6.07 16.43; -1.80 13.47 16.27; 1.78 7.67 36.55; -0.75 7.75 36.50; -2.43 3.40 36.41; -4.88 6.06 36.19; 0.53 9.41 36.06; -0.55 11.25 36.24; -1.20 5.76 35.02; 3.11 7.57 34.94; -1.37 3.71 34.78; -3.84 6.16 34.55; -0.93 9.31 34.47; 1.71 9.21 34.36; -2.57 4.14 33.01; -0.73 11.50 32.93; -2.23 7.15 32.84; 0.47 9.73 32.69; -3.94 5.88 32.50; 0.43 7.69 32.30; -0.44 2.18 31.49; -1.33 3.99 31.24; 4.02 7.44 31.05; 1.39 10.06 30.92; -0.89 12.96 30.80; -2.71 5.71 30.76; 2.75 7.89 29.37; 0.09 7.96 29.31; -1.34 3.55 29.21; -4.00 6.18 29.08; 1.38 9.63 28.90; 0.50 11.46 28.60; -1.29 13.19 27.89; -0.50 0.46 27.59; -1.28 11.19 27.40; -3.12 6.55 27.28; -0.05 9.41 27.18; -1.88 2.19 27.12; -1.74 4.37 25.73; 0.09 11.71 25.68; 3.99 7.29 25.58; 1.33 9.93 25.46; -3.11 6.10 25.26; 1.34 7.93 24.96; -0.46 9.66 24.27; -1.33 11.49 23.96; -0.44 7.66 23.77; -2.28 3.02 23.64; -4.53 5.88 23.54; -1.87 5.94 23.48; 3.59 8.13 22.10; 0.93 8.17 22.05; -1.32 11.03 21.94; -3.15 6.40 21.81; -2.27 2.57 21.62; -3.16 4.39 21.34; -4.92 6.14 20.61; -0.51 7.96 20.34; -0.42 11.39 20.15; -2.26 6.74 20.00; 0.79 9.62 19.91; -1.04 2.42 19.84; -0.85 4.62 18.50; -3.53 4.59 18.43; -0.56 7.62 18.31; -2.28 2.89 18.13; -2.25 6.30 17.94; 2.16 8.14 17.72; 0.48 9.88 16.84; -0.50 11.69 16.77; 0.46 7.80 16.62; -1.38 3.36 16.37; -3.73 6.07 16.38; -0.93 6.20 16.29; 3.55 6.83 6.00; -5.06 7.23 8.00; 3.55 6.81 10.01; -5.09 7.19 12.01; 3.46 6.87 14.05; -0.05 12.49 6.00; -2.51 5.61 8.00; -0.06 12.49 10.00; -2.48 5.58 11.96; 0.06 12.39 13.91; -1.99 3.59 6.00; 0.03 3.99 8.00; -1.98 3.57 9.99; -0.02 3.98 12.02; -1.96 3.47 14.11; 0.56 1.97 6.00; -3.57 9.66 8.00; 0.57 1.97 10.01; -3.56 9.68 12.00; 0.61 1.91 14.00; -3.04 7.64 6.00; -1.02 8.04 8.00; -3.06 7.64 10.00; -1.06 8.06 11.98; -3.08 7.65 13.94; -0.49 6.02 6.00; 1.53 6.42 8.00; -0.48 6.02 9.99; 1.53 6.39 12.00; -0.56 6.01 13.96; 2.06 4.40 6.00; -2.07 12.08 8.00; 2.06 4.39 10.01; -2.08 12.07 12.09; 1.96 4.39 13.98; -1.54 10.06 6.00; 0.48 10.46 8.00; -1.55 10.07 10.01; 0.50 10.45 11.99; -1.53 10.01 14.11; 1.01 8.44 6.00; 3.03 8.85 8.00; 1.00 8.44 10.01; 3.04 8.82 12.01; 0.96 8.43 13.91"}, "run_times": ["structure search with the learned potential PET-MAD and D3 (189 atoms): 216 s on 16 vCPUs (Intel Xeon).", "r²SCAN+rVV10 relaxation of the stack in our DFT code (189 atoms): 606 s on 32 vCPUs (AMD EPYC).", "r²SCAN+rVV10 gating of the stack with frozen ions in our DFT code (189 atoms): 619 s on 32 vCPUs (AMD EPYC).", "r²SCAN+rVV10 gating of the stack with relaxed ions in our DFT code (189 atoms): 3,412 s on 60 vCPUs (Intel Xeon).", "r²SCAN+rVV10 dielectric response of the bulk crystal in our DFT code (12 atoms): 55 s on 16 vCPUs (AMD EPYC)."]}